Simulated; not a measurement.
{"series": "Core levels after adsorption of Ru(EtCp)(dmpd) on hydroxylated crystalline oxides", "what_changes": "the oxide", "about": "These values are gathered from the members' own records, and the series may have further members that aren't given here. A pair of members is compared in the methods that have both. The methods disagree on it if two put it in opposite orders, each by more than any stated margin, and it's otherwise too close to tell if one is within that margin. Signs are counted likewise. A percentage is null where the mean size is within the margin. Agreement between methods doesn't show that they're right.", "quantities": [{"quantity": "Ru 3d5/2 binding energy from the clean face's vacuum level, in eV", "methods_and_checks": ["Plane-wave PAW DFT in VASP 6.6.1, as the difference of total energies with and without a core hole, corrected on a surface for the hole's periodic images. Each functional takes the same structure, which r²SCAN+rVV10 in our DFT code relaxed, mostly from a learned potential's proposal. Each element's binding energies are tied to one measured line, so the functionals' agreement on their size shows little, and it's their changes between members that test them. The runs have a frozen core, and on our test molecules r²SCAN's 2p shifts of Al, Si, P and S were on average 6 to 7% larger than all-electron PySCF's, by up to 0.6 eV, and some metals' were off by as large a share or more. A small shift whose initial- and final-state parts nearly cancel can be off by a larger one. A member with unlike atoms of an element gives the sort that its note names. Unless the quantity names an element, that atom can be of another element from one member to the next, as the one that binds comes first. Outside metals each face has its own zero, its vacuum level, so a change of binding energy between faces includes that of their potentials, and spectra wouldn't show it as it stands. Members can differ in their site and coverage, and their own records have the known errors."], "members": [{"member": "hydroxylated α-Al₂O₃(0001), with 15.3 bridging OH per nm²", "note": "3d5/2 of Ru in Ru(EtCp)(dmpd) (which has no bond to the surface), bonded to 10 C; its sort is unchecked against measurements", "r²SCAN": 284.8, "HSE06": 284.79, "PBEsol": 284.69}, {"member": "α-cristobalite SiO₂(101) with 4.9 single silanols per nm²", "note": "3d5/2 of Ru in Ru(EtCp)(dmpd) (which has no bond to the surface), bonded to 10 C; its sort is unchecked against measurements", "r²SCAN": 285.99, "HSE06": 286.0, "PBEsol": 285.87}, {"member": "hydroxylated monoclinic HfO₂(-111), with 2.3 terminal OH and 2.3 bridging OH per nm²", "note": "3d5/2 of Ru in Ru(EtCp)(dmpd), bonded to 10 C; its sort is unchecked against measurements", "r²SCAN": 285.62, "HSE06": 285.64, "PBEsol": 285.49}], "agreement": {"margin": 0.1, "all methods": {"on_each_member's_sign": {"agree": 3, "disagree": 0}, "on_each_pair's_order": {"agree": 3, "disagree": 0}}, "HSE06 against r²SCAN": {"on_each_member's_sign": {"agree": 3, "disagree": 0}, "on_each_pair's_order": {"agree": 3, "disagree": 0}, "mean_difference": 0.00667, "mean_absolute_difference_as_percent_of_the_mean_size": 0.0, "mean_absolute_difference_in_changes_between_members_as_percent_of_their_mean_size": 2.5}, "PBEsol against r²SCAN": {"on_each_member's_sign": {"agree": 3, "disagree": 0}, "on_each_pair's_order": {"agree": 3, "disagree": 0}, "mean_difference": -0.12, "mean_absolute_difference_as_percent_of_the_mean_size": 0.0, "mean_absolute_difference_in_changes_between_members_as_percent_of_their_mean_size": 1.7}}}, {"quantity": "shift from free Ru(EtCp)(dmpd)'s Ru bonded to 10 C, in eV", "methods_and_checks": ["Plane-wave PAW DFT in VASP 6.6.1, as the difference of total energies with and without a core hole, corrected on a surface for the hole's periodic images. Each functional takes the same structure, which r²SCAN+rVV10 in our DFT code relaxed, mostly from a learned potential's proposal. Each element's binding energies are tied to one measured line, so the functionals' agreement on their size shows little, and it's their changes between members that test them. The runs have a frozen core, and on our test molecules r²SCAN's 2p shifts of Al, Si, P and S were on average 6 to 7% larger than all-electron PySCF's, by up to 0.6 eV, and some metals' were off by as large a share or more. A small shift whose initial- and final-state parts nearly cancel can be off by a larger one. A member with unlike atoms of an element gives the sort that its note names. Unless the quantity names an element, that atom can be of another element from one member to the next, as the one that binds comes first. Outside metals each face has its own zero, its vacuum level, so a change of binding energy between faces includes that of their potentials, and spectra wouldn't show it as it stands. Members can differ in their site and coverage, and their own records have the known errors."], "members": [{"member": "hydroxylated α-Al₂O₃(0001), with 15.3 bridging OH per nm²", "note": "3d5/2 of Ru in Ru(EtCp)(dmpd) (which has no bond to the surface), bonded to 10 C; counted from free Ru(EtCp)(dmpd)'s Ru bonded to 10 C; its sort is unchecked against measurements", "r²SCAN": -0.81, "HSE06": -0.83, "PBEsol": -0.84}, {"member": "α-cristobalite SiO₂(101) with 4.9 single silanols per nm²", "note": "3d5/2 of Ru in Ru(EtCp)(dmpd) (which has no bond to the surface), bonded to 10 C; counted from free Ru(EtCp)(dmpd)'s Ru bonded to 10 C; its sort is unchecked against measurements", "r²SCAN": 0.38, "HSE06": 0.38, "PBEsol": 0.34}, {"member": "hydroxylated monoclinic HfO₂(-111), with 2.3 terminal OH and 2.3 bridging OH per nm²", "note": "3d5/2 of Ru in Ru(EtCp)(dmpd), bonded to 10 C; counted from free Ru(EtCp)(dmpd)'s Ru bonded to 10 C; its sort is unchecked against measurements", "r²SCAN": 0.01, "HSE06": 0.03, "PBEsol": -0.05}], "agreement": {"margin": 0.1, "all methods": {"on_each_member's_sign": {"agree": 2, "disagree": 0, "too_close_to_tell": 1}, "on_each_pair's_order": {"agree": 3, "disagree": 0}}, "HSE06 against r²SCAN": {"on_each_member's_sign": {"agree": 2, "disagree": 0, "too_close_to_tell": 1}, "on_each_pair's_order": {"agree": 3, "disagree": 0}, "mean_difference": 0.0, "mean_absolute_difference_as_percent_of_the_mean_size": 3.3, "mean_absolute_difference_in_changes_between_members_as_percent_of_their_mean_size": 3.4}, "PBEsol against r²SCAN": {"on_each_member's_sign": {"agree": 2, "disagree": 0, "too_close_to_tell": 1}, "on_each_pair's_order": {"agree": 3, "disagree": 0}, "mean_difference": -0.0433, "mean_absolute_difference_as_percent_of_the_mean_size": 10.8, "mean_absolute_difference_in_changes_between_members_as_percent_of_their_mean_size": 2.5}}}, {"quantity": "C 1s binding energy from the clean face's vacuum level, in eV", "methods_and_checks": ["Plane-wave PAW DFT in VASP 6.6.1, as the difference of total energies with and without a core hole, corrected on a surface for the hole's periodic images. Each functional takes the same structure, which r²SCAN+rVV10 in our DFT code relaxed, mostly from a learned potential's proposal. Each element's binding energies are tied to one measured line, so the functionals' agreement on their size shows little, and it's their changes between members that test them. The runs have a frozen core, and on our test molecules r²SCAN's 2p shifts of Al, Si, P and S were on average 6 to 7% larger than all-electron PySCF's, by up to 0.6 eV, and some metals' were off by as large a share or more. A small shift whose initial- and final-state parts nearly cancel can be off by a larger one. A member with unlike atoms of an element gives the sort that its note names. Unless the quantity names an element, that atom can be of another element from one member to the next, as the one that binds comes first. Outside metals each face has its own zero, its vacuum level, so a change of binding energy between faces includes that of their potentials, and spectra wouldn't show it as it stands. Members can differ in their site and coverage, and their own records have the known errors."], "members": [{"member": "hydroxylated α-Al₂O₃(0001), with 15.3 bridging OH per nm²", "note": "1s of C in Ru(EtCp)(dmpd) (which has no bond to the surface), bonded to 2 H, C and Ru; its sort is unchecked against measurements", "r²SCAN": 288.0, "HSE06": 288.03, "PBEsol": 288.12}, {"member": "α-cristobalite SiO₂(101) with 4.9 single silanols per nm²", "note": "1s of C in Ru(EtCp)(dmpd) (which has no bond to the surface), bonded to 2 H, C and Ru; its sort is unchecked against measurements", "r²SCAN": 289.14, "HSE06": 289.18, "PBEsol": 289.24}, {"member": "hydroxylated monoclinic HfO₂(-111), with 2.3 terminal OH and 2.3 bridging OH per nm²", "note": "1s of C in Ru(EtCp)(dmpd), bonded to 2 H, C and Ru, and to Hf of the surface; its sort is unchecked against measurements", "r²SCAN": 288.88, "HSE06": 288.94, "PBEsol": 288.97}], "agreement": {"margin": 0.1, "all methods": {"on_each_member's_sign": {"agree": 3, "disagree": 0}, "on_each_pair's_order": {"agree": 3, "disagree": 0}}, "HSE06 against r²SCAN": {"on_each_member's_sign": {"agree": 3, "disagree": 0}, "on_each_pair's_order": {"agree": 3, "disagree": 0}, "mean_difference": 0.0433, "mean_absolute_difference_as_percent_of_the_mean_size": 0.0, "mean_absolute_difference_in_changes_between_members_as_percent_of_their_mean_size": 2.6}, "PBEsol against r²SCAN": {"on_each_member's_sign": {"agree": 3, "disagree": 0}, "on_each_pair's_order": {"agree": 3, "disagree": 0}, "mean_difference": 0.103, "mean_absolute_difference_as_percent_of_the_mean_size": 0.0, "mean_absolute_difference_in_changes_between_members_as_percent_of_their_mean_size": 2.6}}}, {"quantity": "shift from free Ru(EtCp)(dmpd)'s C bonded to 2 H, C and Ru, in eV", "methods_and_checks": ["Plane-wave PAW DFT in VASP 6.6.1, as the difference of total energies with and without a core hole, corrected on a surface for the hole's periodic images. Each functional takes the same structure, which r²SCAN+rVV10 in our DFT code relaxed, mostly from a learned potential's proposal. Each element's binding energies are tied to one measured line, so the functionals' agreement on their size shows little, and it's their changes between members that test them. The runs have a frozen core, and on our test molecules r²SCAN's 2p shifts of Al, Si, P and S were on average 6 to 7% larger than all-electron PySCF's, by up to 0.6 eV, and some metals' were off by as large a share or more. A small shift whose initial- and final-state parts nearly cancel can be off by a larger one. A member with unlike atoms of an element gives the sort that its note names. Unless the quantity names an element, that atom can be of another element from one member to the next, as the one that binds comes first. Outside metals each face has its own zero, its vacuum level, so a change of binding energy between faces includes that of their potentials, and spectra wouldn't show it as it stands. Members can differ in their site and coverage, and their own records have the known errors."], "members": [{"member": "hydroxylated α-Al₂O₃(0001), with 15.3 bridging OH per nm²", "note": "1s of C in Ru(EtCp)(dmpd) (which has no bond to the surface), bonded to 2 H, C and Ru; counted from free Ru(EtCp)(dmpd)'s C bonded to 2 H, C and Ru; its sort is unchecked against measurements", "r²SCAN": -1.03, "HSE06": -1.04, "PBEsol": -1.05}, {"member": "α-cristobalite SiO₂(101) with 4.9 single silanols per nm²", "note": "1s of C in Ru(EtCp)(dmpd) (which has no bond to the surface), bonded to 2 H, C and Ru; counted from free Ru(EtCp)(dmpd)'s C bonded to 2 H, C and Ru; its sort is unchecked against measurements", "r²SCAN": 0.11, "HSE06": 0.11, "PBEsol": 0.06}, {"member": "hydroxylated monoclinic HfO₂(-111), with 2.3 terminal OH and 2.3 bridging OH per nm²", "note": "1s of C in Ru(EtCp)(dmpd), bonded to 2 H, C and Ru, and to Hf of the surface; counted from free Ru(EtCp)(dmpd)'s C bonded to 2 H, C and Ru; its sort is unchecked against measurements", "r²SCAN": -0.15, "HSE06": -0.13, "PBEsol": -0.21}], "agreement": {"margin": 0.1, "all methods": {"on_each_member's_sign": {"agree": 2, "disagree": 0, "too_close_to_tell": 1}, "on_each_pair's_order": {"agree": 3, "disagree": 0}}, "HSE06 against r²SCAN": {"on_each_member's_sign": {"agree": 3, "disagree": 0}, "on_each_pair's_order": {"agree": 3, "disagree": 0}, "mean_difference": 0.00333, "mean_absolute_difference_as_percent_of_the_mean_size": 2.3, "mean_absolute_difference_in_changes_between_members_as_percent_of_their_mean_size": 2.6}, "PBEsol against r²SCAN": {"on_each_member's_sign": {"agree": 2, "disagree": 0, "too_close_to_tell": 1}, "on_each_pair's_order": {"agree": 3, "disagree": 0}, "mean_difference": -0.0433, "mean_absolute_difference_as_percent_of_the_mean_size": 10.1, "mean_absolute_difference_in_changes_between_members_as_percent_of_their_mean_size": 3.5}}}, {"quantity": "shift from free Ru(EtCp)(dmpd)'s C bonded to H, 2 C and Ru, in eV", "methods_and_checks": ["Plane-wave PAW DFT in VASP 6.6.1, as the difference of total energies with and without a core hole, corrected on a surface for the hole's periodic images. Each functional takes the same structure, which r²SCAN+rVV10 in our DFT code relaxed, mostly from a learned potential's proposal. Each element's binding energies are tied to one measured line, so the functionals' agreement on their size shows little, and it's their changes between members that test them. The runs have a frozen core, and on our test molecules r²SCAN's 2p shifts of Al, Si, P and S were on average 6 to 7% larger than all-electron PySCF's, by up to 0.6 eV, and some metals' were off by as large a share or more. A small shift whose initial- and final-state parts nearly cancel can be off by a larger one. A member with unlike atoms of an element gives the sort that its note names. Unless the quantity names an element, that atom can be of another element from one member to the next, as the one that binds comes first. Outside metals each face has its own zero, its vacuum level, so a change of binding energy between faces includes that of their potentials, and spectra wouldn't show it as it stands. Members can differ in their site and coverage, and their own records have the known errors."], "members": [{"member": "hydroxylated α-Al₂O₃(0001), with 15.3 bridging OH per nm²", "note": "1s of C in Ru(EtCp)(dmpd) (which has no bond to the surface), bonded to H, 2 C and Ru; counted from free Ru(EtCp)(dmpd)'s C bonded to H, 2 C and Ru (the one at 289.94 eV in r²SCAN, 1.43, 1.43 and 2.20 Å from its heavy neighbours); its sort is unchecked against measurements. Of its like atoms that share a line, only the one with the hole gives the shift. They differ in the gas, so a step to another member can include a change of atom.", "r²SCAN": -0.93, "HSE06": -0.95, "PBEsol": -0.96}, {"member": "α-cristobalite SiO₂(101) with 4.9 single silanols per nm²", "note": "1s of C in Ru(EtCp)(dmpd) (which has no bond to the surface), bonded to H, 2 C and Ru; counted from free Ru(EtCp)(dmpd)'s C bonded to H, 2 C and Ru (the mean of 5 such atoms, at 289.87 eV in r²SCAN, which lie from 289.78 to 289.97); its sort is unchecked against measurements", "r²SCAN": 0.34, "HSE06": 0.34, "PBEsol": 0.3}, {"member": "hydroxylated monoclinic HfO₂(-111), with 2.3 terminal OH and 2.3 bridging OH per nm²", "note": "1s of C in Ru(EtCp)(dmpd), bonded to H, 2 C and Ru; counted from free Ru(EtCp)(dmpd)'s C bonded to H, 2 C and Ru (the mean of 5 such atoms, at 289.87 eV in r²SCAN, which lie from 289.78 to 289.97); its sort is unchecked against measurements", "r²SCAN": 0.0, "HSE06": 0.01, "PBEsol": -0.06}], "agreement": {"margin": 0.1, "all methods": {"on_each_member's_sign": {"agree": 2, "disagree": 0, "too_close_to_tell": 1}, "on_each_pair's_order": {"agree": 3, "disagree": 0}}, "HSE06 against r²SCAN": {"on_each_member's_sign": {"agree": 2, "disagree": 0, "too_close_to_tell": 1}, "on_each_pair's_order": {"agree": 3, "disagree": 0}, "mean_difference": -0.00333, "mean_absolute_difference_as_percent_of_the_mean_size": 2.4, "mean_absolute_difference_in_changes_between_members_as_percent_of_their_mean_size": 2.4}, "PBEsol against r²SCAN": {"on_each_member's_sign": {"agree": 2, "disagree": 0, "too_close_to_tell": 1}, "on_each_pair's_order": {"agree": 3, "disagree": 0}, "mean_difference": -0.0433, "mean_absolute_difference_as_percent_of_the_mean_size": 10.2, "mean_absolute_difference_in_changes_between_members_as_percent_of_their_mean_size": 2.4}}}, {"quantity": "shift from free Ru(EtCp)(dmpd)'s C bonded to 3 C and Ru, in eV", "methods_and_checks": ["Plane-wave PAW DFT in VASP 6.6.1, as the difference of total energies with and without a core hole, corrected on a surface for the hole's periodic images. Each functional takes the same structure, which r²SCAN+rVV10 in our DFT code relaxed, mostly from a learned potential's proposal. Each element's binding energies are tied to one measured line, so the functionals' agreement on their size shows little, and it's their changes between members that test them. The runs have a frozen core, and on our test molecules r²SCAN's 2p shifts of Al, Si, P and S were on average 6 to 7% larger than all-electron PySCF's, by up to 0.6 eV, and some metals' were off by as large a share or more. A small shift whose initial- and final-state parts nearly cancel can be off by a larger one. A member with unlike atoms of an element gives the sort that its note names. Unless the quantity names an element, that atom can be of another element from one member to the next, as the one that binds comes first. Outside metals each face has its own zero, its vacuum level, so a change of binding energy between faces includes that of their potentials, and spectra wouldn't show it as it stands. Members can differ in their site and coverage, and their own records have the known errors."], "members": [{"member": "hydroxylated α-Al₂O₃(0001), with 15.3 bridging OH per nm²", "note": "1s of C in Ru(EtCp)(dmpd) (which has no bond to the surface), bonded to 3 C and Ru; counted from free Ru(EtCp)(dmpd)'s C bonded to 3 C and Ru (the mean of 3 such atoms, at 290.18 eV in r²SCAN, which lie from 290.13 to 290.21); its sort is unchecked against measurements", "r²SCAN": -0.78, "HSE06": -0.78, "PBEsol": -0.82}, {"member": "α-cristobalite SiO₂(101) with 4.9 single silanols per nm²", "note": "1s of C in Ru(EtCp)(dmpd) (which has no bond to the surface), bonded to 3 C and Ru; counted from free Ru(EtCp)(dmpd)'s C bonded to 3 C and Ru (the mean of 3 such atoms, at 290.18 eV in r²SCAN, which lie from 290.13 to 290.21); its sort is unchecked against measurements", "r²SCAN": 0.24, "HSE06": 0.25, "PBEsol": 0.19}, {"member": "hydroxylated monoclinic HfO₂(-111), with 2.3 terminal OH and 2.3 bridging OH per nm²", "note": "1s of C in Ru(EtCp)(dmpd), bonded to 3 C and Ru; counted from free Ru(EtCp)(dmpd)'s C bonded to 3 C and Ru (the mean of 3 such atoms, at 290.18 eV in r²SCAN, which lie from 290.13 to 290.21); its sort is unchecked against measurements", "r²SCAN": 0.01, "HSE06": 0.02, "PBEsol": -0.06}], "agreement": {"margin": 0.1, "all methods": {"on_each_member's_sign": {"agree": 2, "disagree": 0, "too_close_to_tell": 1}, "on_each_pair's_order": {"agree": 3, "disagree": 0}}, "HSE06 against r²SCAN": {"on_each_member's_sign": {"agree": 2, "disagree": 0, "too_close_to_tell": 1}, "on_each_pair's_order": {"agree": 3, "disagree": 0}, "mean_difference": 0.00667, "mean_absolute_difference_as_percent_of_the_mean_size": 1.9, "mean_absolute_difference_in_changes_between_members_as_percent_of_their_mean_size": 1.0}, "PBEsol against r²SCAN": {"on_each_member's_sign": {"agree": 2, "disagree": 0, "too_close_to_tell": 1}, "on_each_pair's_order": {"agree": 3, "disagree": 0}, "mean_difference": -0.0533, "mean_absolute_difference_as_percent_of_the_mean_size": 15.5, "mean_absolute_difference_in_changes_between_members_as_percent_of_their_mean_size": 2.9}}}, {"quantity": "shift from free Ru(EtCp)(dmpd)'s C bonded to 3 H and C, in eV", "methods_and_checks": ["Plane-wave PAW DFT in VASP 6.6.1, as the difference of total energies with and without a core hole, corrected on a surface for the hole's periodic images. Each functional takes the same structure, which r²SCAN+rVV10 in our DFT code relaxed, mostly from a learned potential's proposal. Each element's binding energies are tied to one measured line, so the functionals' agreement on their size shows little, and it's their changes between members that test them. The runs have a frozen core, and on our test molecules r²SCAN's 2p shifts of Al, Si, P and S were on average 6 to 7% larger than all-electron PySCF's, by up to 0.6 eV, and some metals' were off by as large a share or more. A small shift whose initial- and final-state parts nearly cancel can be off by a larger one. A member with unlike atoms of an element gives the sort that its note names. Unless the quantity names an element, that atom can be of another element from one member to the next, as the one that binds comes first. Outside metals each face has its own zero, its vacuum level, so a change of binding energy between faces includes that of their potentials, and spectra wouldn't show it as it stands. Members can differ in their site and coverage, and their own records have the known errors."], "members": [{"member": "hydroxylated α-Al₂O₃(0001), with 15.3 bridging OH per nm²", "note": "1s of C in Ru(EtCp)(dmpd) (which has no bond to the surface), bonded to 3 H and C; counted from free Ru(EtCp)(dmpd)'s C bonded to 3 H and C (the mean of 3 such atoms, at 290.25 eV in r²SCAN); its sort is unchecked against measurements", "r²SCAN": -0.66, "HSE06": -0.66, "PBEsol": -0.69}, {"member": "α-cristobalite SiO₂(101) with 4.9 single silanols per nm²", "note": "1s of C in Ru(EtCp)(dmpd) (which has no bond to the surface), bonded to 3 H and C; counted from free Ru(EtCp)(dmpd)'s C bonded to 3 H and C (the mean of 3 such atoms, at 290.25 eV in r²SCAN); its sort is unchecked against measurements", "r²SCAN": -0.05, "HSE06": -0.04, "PBEsol": -0.09}, {"member": "hydroxylated monoclinic HfO₂(-111), with 2.3 terminal OH and 2.3 bridging OH per nm²", "note": "1s of C in Ru(EtCp)(dmpd), bonded to 3 H and C; counted from free Ru(EtCp)(dmpd)'s C bonded to 3 H and C (the mean of 3 such atoms, at 290.25 eV in r²SCAN); its sort is unchecked against measurements", "r²SCAN": -0.25, "HSE06": -0.23, "PBEsol": -0.32}], "agreement": {"margin": 0.1, "all methods": {"on_each_member's_sign": {"agree": 2, "disagree": 0, "too_close_to_tell": 1}, "on_each_pair's_order": {"agree": 3, "disagree": 0}}, "HSE06 against r²SCAN": {"on_each_member's_sign": {"agree": 2, "disagree": 0, "too_close_to_tell": 1}, "on_each_pair's_order": {"agree": 3, "disagree": 0}, "mean_difference": 0.01, "mean_absolute_difference_as_percent_of_the_mean_size": 3.1, "mean_absolute_difference_in_changes_between_members_as_percent_of_their_mean_size": 3.3}, "PBEsol against r²SCAN": {"on_each_member's_sign": {"agree": 2, "disagree": 0, "too_close_to_tell": 1}, "on_each_pair's_order": {"agree": 3, "disagree": 0}, "mean_difference": -0.0467, "mean_absolute_difference_as_percent_of_the_mean_size": 14.6, "mean_absolute_difference_in_changes_between_members_as_percent_of_their_mean_size": 6.6}}}, {"quantity": "shift from free Ru(EtCp)(dmpd)'s C bonded to 2 H and 2 C, in eV", "methods_and_checks": ["Plane-wave PAW DFT in VASP 6.6.1, as the difference of total energies with and without a core hole, corrected on a surface for the hole's periodic images. Each functional takes the same structure, which r²SCAN+rVV10 in our DFT code relaxed, mostly from a learned potential's proposal. Each element's binding energies are tied to one measured line, so the functionals' agreement on their size shows little, and it's their changes between members that test them. The runs have a frozen core, and on our test molecules r²SCAN's 2p shifts of Al, Si, P and S were on average 6 to 7% larger than all-electron PySCF's, by up to 0.6 eV, and some metals' were off by as large a share or more. A small shift whose initial- and final-state parts nearly cancel can be off by a larger one. A member with unlike atoms of an element gives the sort that its note names. Unless the quantity names an element, that atom can be of another element from one member to the next, as the one that binds comes first. Outside metals each face has its own zero, its vacuum level, so a change of binding energy between faces includes that of their potentials, and spectra wouldn't show it as it stands. Members can differ in their site and coverage, and their own records have the known errors."], "members": [{"member": "hydroxylated α-Al₂O₃(0001), with 15.3 bridging OH per nm²", "note": "1s of C in Ru(EtCp)(dmpd) (which has no bond to the surface), bonded to 2 H and 2 C; counted from free Ru(EtCp)(dmpd)'s C bonded to 2 H and 2 C; its sort is unchecked against measurements", "r²SCAN": -0.77, "HSE06": -0.77, "PBEsol": -0.8}, {"member": "α-cristobalite SiO₂(101) with 4.9 single silanols per nm²", "note": "1s of C in Ru(EtCp)(dmpd) (which has no bond to the surface), bonded to 2 H and 2 C; counted from free Ru(EtCp)(dmpd)'s C bonded to 2 H and 2 C; its sort is unchecked against measurements", "r²SCAN": 0.04, "HSE06": 0.05, "PBEsol": 0.0}, {"member": "hydroxylated monoclinic HfO₂(-111), with 2.3 terminal OH and 2.3 bridging OH per nm²", "note": "1s of C in Ru(EtCp)(dmpd), bonded to 2 H and 2 C; counted from free Ru(EtCp)(dmpd)'s C bonded to 2 H and 2 C; its sort is unchecked against measurements", "r²SCAN": -0.37, "HSE06": -0.36, "PBEsol": -0.43}], "agreement": {"margin": 0.1, "all methods": {"on_each_member's_sign": {"agree": 2, "disagree": 0, "too_close_to_tell": 1}, "on_each_pair's_order": {"agree": 3, "disagree": 0}}, "HSE06 against r²SCAN": {"on_each_member's_sign": {"agree": 2, "disagree": 0, "too_close_to_tell": 1}, "on_each_pair's_order": {"agree": 3, "disagree": 0}, "mean_difference": 0.00667, "mean_absolute_difference_as_percent_of_the_mean_size": 1.7, "mean_absolute_difference_in_changes_between_members_as_percent_of_their_mean_size": 1.2}, "PBEsol against r²SCAN": {"on_each_member's_sign": {"agree": 2, "disagree": 0, "too_close_to_tell": 1}, "on_each_pair's_order": {"agree": 3, "disagree": 0}, "mean_difference": -0.0433, "mean_absolute_difference_as_percent_of_the_mean_size": 11.0, "mean_absolute_difference_in_changes_between_members_as_percent_of_their_mean_size": 3.7}}}]}